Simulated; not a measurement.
{"formula": "Ca3Mg9Ag2", "space_group": "Immm", "property": "electric field gradients and quadrupole couplings", "method": {"name": "r²SCAN", "program": "dft", "known_error": "In our tests on 74 crystals, 83 quadrupole couplings of various elements lay typically 10% from the measured ones, and within 25% four times in five, though small ones can be far off."}, "notes": ["The gradients are for atoms at rest. Vzz is the tensor's principal value of largest size. A coupling is the size of eQVzz/h, for the isotope's tabulated quadrupole moment Q (Stone, IAEA, INDC(NDS)-0833, 2021). A site's number counts its element's sites in the structure's order."], "caution": "Some of these results are doubtful; see the notes after them.", "structure": {"cell": {"a": 4.959, "b": 11.358, "c": 12.549}, "sites": [["Ca", "2a", 0, 0, 0], ["Ca", "4i", 0, 0, 0.2972], ["Mg", "2d", 0.5, 0, 0.5], ["Mg", "8l", 0, 0.2791, 0.1299], ["Mg", "8l", 0, 0.3647, 0.3668], ["Ag", "4h", 0, 0.1612, 0.5]], "relaxed_in": "r²SCAN", "starting_structure": "a calculated one from the Alexandria database"}, "values": {"sites": {"Ca1": {"Vzz_1e21_V_per_m2": -0.6, "asymmetry": 0.37, "isotope": "43Ca", "quadrupole_coupling_size_MHz": 0.588, "highest_NQR_line_MHz": 0.124}, "Ca2": {"Vzz_1e21_V_per_m2": -1.17, "asymmetry": 0.17, "isotope": "43Ca", "quadrupole_coupling_size_MHz": 1.15, "highest_NQR_line_MHz": 0.246}, "Mg1": {"Vzz_1e21_V_per_m2": 0.85, "asymmetry": 0.09, "Vzz_axis": "along c", "isotope": "25Mg", "quadrupole_coupling_size_MHz": 4.11, "highest_NQR_line_MHz": 1.23}, "Mg2": {"Vzz_1e21_V_per_m2": 0.84, "asymmetry": 0.08, "Vzz_axis": "towards a neighbouring Mg", "isotope": "25Mg", "quadrupole_coupling_size_MHz": 4.02, "highest_NQR_line_MHz": 1.2}, "Mg3": {"Vzz_1e21_V_per_m2": 0.72, "asymmetry": 0.49, "Vzz_axis": "towards a neighbouring Mg", "isotope": "25Mg", "quadrupole_coupling_size_MHz": 3.47, "highest_NQR_line_MHz": 0.997}, "Ag": {"Vzz_1e21_V_per_m2": -5.44, "asymmetry": 0.53}}}, "ground_state": {"method": "r²SCAN", "program": "dft", "energy_above_hull_meV_per_atom": 84, "magnetic_order": "none"}, "notes_on_the_results": {"notes": ["At Ca1, Ca2 and Ag, a coarser mesh of k-points may change the gradient by up to a quarter, or by 0.04 × 10²¹ V/m² where it is small."]}, "run_times": {"this_property": ["r²SCAN single point with electric field gradients, 2 runs (14 atoms): 16 s (320 k-points) and 34 s (640 k-points) on 16 vCPUs (Intel Xeon)."]}}